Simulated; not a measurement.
{"formula": "Sb2AsS2", "space_group": "C2/m", "property": "orbital make-up of the electronic states", "method": {"name": "r²SCAN+rVV10, with Löwdin's projections of the states", "program": "our DFT code", "known_error": "In our tests on 61 crystals, our DFT code and VASP agreed within 0.05 eV on a centre and 1 point on a share nine times in ten, but another choice of orbitals often changes a share by 10 to 60% of itself, and typically moves a centre by 0.1 eV, or by 0.3 for an early metal's d and 0.7 for a metal's p."}, "notes": ["Our DFT code projects the states on free atoms' orbitals, made orthogonal by Löwdin's method, and our own script averages over energy, so counts and shares are approximate.", "A shell's centre is the mean energy of the middle 80% of its filled states, over all its element's atoms, and its marks are the means around their 10% and 90% points. Its count includes its share of the bonds, so a formally empty shell has one too.", "Energies are from the valence-band top, and states are counted down to −17 eV. A shell may have gaps between its marks, so its centre is a mean and needn't be a level. Weight in a distant band can pull a mark far out, and the centre too.", "The shares of the highest filled and the lowest empty state are means over any states that are degenerate with them. Those within 0.3 eV can differ, since a flatter band nearby can outweigh that state.", "The rest of the states lies in shells that aren't named, such as most elements' outer s, or in no orbital, as between the atoms.", "These states are calculated without spin–orbit coupling, which would split Sb 5p."], "caution": "The crystal's structure or ground state is in some doubt; see the notes after the results.", "structure": {"cell": {"a": 10.886, "b": 3.95, "c": 12.747, "beta": 116.44}, "sites": [["Sb", "4i", 0.0499, 0, 0.3301], ["Sb", "4i", 0.1909, 0, 0.1011], ["As", "4i", 0.3949, 0, 0.5117], ["S", "4i", 0.2037, 0, 0.7369], ["S", "4i", 0.3996, 0, 0.0747]], "relaxed_in": "r²SCAN+rVV10", "starting_structure": "a measured one from the Crystallography Open Database"}, "values": {"filled_shells": {"Sb 5s": {"electrons_per_atom": 1.8, "centre_eV": -8.8, "lower_mark_eV": -13.5, "upper_mark_eV": -2.2}, "Sb 5p": {"electrons_per_atom": 2.6, "centre_eV": null, "lower_mark_eV": null, "upper_mark_eV": -1.4}, "As 4s": {"electrons_per_atom": 1.8, "centre_eV": -10.68, "lower_mark_eV": -13.2, "upper_mark_eV": -4.8}, "As 4p": {"electrons_per_atom": 3.3, "centre_eV": -3.23, "lower_mark_eV": -8.4, "upper_mark_eV": -1.1}, "S 3p": {"electrons_per_atom": 4.6, "centre_eV": -3.38, "lower_mark_eV": -6.9, "upper_mark_eV": -1.3}}, "shares_within_0.3_eV_of_the_valence_band_top_percent": {"Sb 5p": 43, "As 4p": 25, "S 3p": 16, "Sb 5s": 8, "As 4s": 4, "the rest": 3}, "shares_within_0.3_eV_of_the_conduction_band_bottom_percent": {"Sb 5p": 48, "S 3p": 20, "Sb 5s": 10, "As 4p": 9, "As 4s": 4, "the rest": 10}, "shares_of_the_highest_filled_state_percent": {"Sb 5p": 52, "As 4p": 19, "S 3p": 15, "Sb 5s": 6, "As 4s": 5, "the rest": 3}, "shares_of_the_lowest_empty_state_percent": {"Sb 5p": 46, "S 3p": 18, "As 4p": 11, "Sb 5s": 10, "As 4s": 5, "the rest": 10}}, "ground_state": {"method": "r²SCAN+rVV10", "program": "our DFT code", "energy_above_hull_meV_per_atom": 0, "magnetic_order": "none"}, "notes_on_the_results": {"notes": ["Part of Sb 5p lies far down, among the s bands, which pull its lower mark down to −11.5 eV, and can pull its centre too, which comes out at −4.32 eV, so neither is given as a value.", "The remaining notes are on the crystal's structure and ground state.", "In r²SCAN+rVV10, a gap as narrow as this crystal's is often half the real one, or less."]}, "run_times": {"this_property": ["Our DFT code, r²SCAN+rVV10 single point with density of states (10 atoms, 8×8×8 k-mesh, 15×15×15 k-mesh for the density of states): 42 s on 16 vCPUs (AMD EPYC)."]}}